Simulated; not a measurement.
{"formula": "La2NpO6", "space_group": "C2/m", "property": "Bader charges", "method": {"name": "r²SCAN+U (U = 1 eV on Np), with Bader's analysis of the density", "program": "our DFT code", "known_error": "In our tests on over 100 crystals, our DFT code's and VASP's mean charges of an element differed by 0.01 e in the median, and by about 0.3 e at most, in perchlorates, where our DFT code's match a calculation with all the electrons."}, "notes": ["Sites are numbered by element in the order of the structure's list, and are given only where an element's atoms differ by 0.05 e or more.", "A Bader charge is not an oxidation state: in a salt it's usually smaller, and in an alloy it also counts how the atoms share the space.", "Our own script averages the atoms' charges, and gives any maximum of the density on a bond between two like atoms of a non-metal or metalloid to those atoms.", "The values leave out spin–orbit coupling.", "The remaining notes are on the crystal's structure and ground state.", "The crystal lies 28 meV per atom above another structure of this formula, one built by analogy with a form of La₂MoO₆, in space group Cc.", "The ground state's moments on neptunium are the spins alone, without the orbital moments that spin–orbit coupling brings. The real moments on neptunium, and their order, may be quite different, or they may vanish.", "An order of f orbitals can distort a crystal far more here than it really does.", "With spin–orbit coupling a gap in r²SCAN+U is usually too narrow, so it needn't be nearer the real one than the gap without.", "r²SCAN+U can choose the wrong magnetic order, or give one to a crystal that really has none."], "caution": "The crystal's structure or ground state is in some doubt; see the notes after the results.", "structure": {"cell": {"a": 6.677, "b": 4.106, "c": 9.467, "beta": 90.63}, "sites": [["La", "4i", 0.3302, 0, 0.3354], ["Np", "2a", 0, 0, 0], ["O", "4i", 0.0088, 0, 0.7966], ["O", "4i", 0.3257, 0, 0.0526], ["O", "4i", 0.3298, 0, 0.5952]], "relaxed_in": "r²SCAN+U (U = 1 eV on Np)", "starting_structure": "a calculated one, made by putting other elements into a structure from the Materials Project or the Crystallography Open Database and relaxing it with the learned potential PET-OMat"}, "values": {"mean_charges_e": {"La": 2.15, "Np": 2.85, "O": -1.19}, "charges_of_unlike_sites_e": {"O1": -1.09, "O2": -1.12, "O3": -1.36}, "mean_basin_volumes_Å3": {"La": 18.0, "Np": 13.9, "O": 13.3}}, "ground_state": {"method": "r²SCAN+U", "program": "our DFT code", "energy_above_hull_meV_per_atom": 28, "magnetic_order": "ferromagnetic", "kind_of_order_is_decided_in_this_method": false}, "notes_on_the_results": {"notes": ["The remaining notes are on the crystal's structure and ground state.", "The crystal's relaxation began in space group P-3m1 with 9 atoms in the primitive cell, and didn't keep that symmetry.", "The magnetic order is undecided, since the lowest states are too close to rank with confidence."]}, "run_times": {"this_property": ["Our DFT code, r²SCAN+U single point with Bader charges (9 atoms, 288 k-points, spin-polarised): 36 s on 16 vCPUs (Intel Xeon)."]}}